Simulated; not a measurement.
{"fragment": "MoF4", "formula": "MoF4", "face": "tetragonal MoSi₂(112)", "about": "Part of a network of reactions for the thermal atomic layer deposition of MoSi2 on itself. The slab was cut from the crystal at rev-vdW-DF2's lattice (a = 3.215, c = 7.867 Å), and is 8.3 Å thick, with its lowest 57% of atoms held and Si outermost. In rev-vdW-DF2 it had the lowest surface energy of 19 endings of 9 low-index faces that aren't polar, each in its smallest cell, at chemical potentials midway between those of the film's equilibria with its two neighbouring solids. In rev-vdW-DF2's tests of this slab with Cl, CO and an adatom, a finer k-mesh than the energies' moved an energy of adsorption by up to 0.02 eV (1.8%), a wider cell (where the site was the same) by 0.03 eV (2.3%), and more held layers by 0.09 eV (7.4%), where the percentages are of those energies' mean size. Its outer atoms shift off their symmetric places, in patterns that lie within 0.02 eV a cell of one another. The film is taken to be this form of the crystal, though it may grow in another, or be amorphous.", "method": "Plane-wave PAW DFT. rev-vdW-DF2 made the structures and vibrations, from starts that learned potentials proposed, and r²SCAN+rVV10, optB88-vdW and RPBE are single points on those structures. optB88-vdW is close kin to rev-vdW-DF2, so their agreement shows little, and RPBE has no dispersion, so it binds large fragments too weakly. A star marks what is adsorbed. Each fragment is alone in its cell on a clean face, where a film that grows is crowded and rough. Energies are electronic, with no zero-point energy unless they say so. The slab is Mo24Si60, with its lowest 48 atoms held, in a cell of 1.24 nm² by 25 Å, with a dipole correction. Its k-mesh is 2×2 shifted for structures and 3×3 for energies, which are extrapolated from a Gaussian smearing of 0.2 eV. Each energy had a search for lower electronic states. rev-vdW-DF2's also tested for a magnet, and the other methods have spin only where it found one. Free molecules and solids were relaxed in rev-vdW-DF2 too, in cells and meshes of their own, and each method has one cutoff for them and the slab. Atoms count as bonded within 1.22 times the sum of their covalent radii plus 0.1 Å, and hollows of different stacking aren't told apart. Wavenumbers are with the slab held still, so by the reduced mass the stretch of a bond to one of its atoms is too low, by up to about half where that atom is much the lighter.", "search": "The learned potential PET-MAD relaxed 64 starts, which were made by docking it at random sites. It then tried 32 changes to the lowest. Another learned potential relaxed 96 more starts. DFT relaxed 4 of the proposed structures.", "known_errors": ["Against 9 binding energies of H, O and small molecules on Ru, Rh and Ir, derived from measurements, the mean absolute error was 0.33 eV (29% of the mean size) in rev-vdW-DF2, 0.49 (43%) in r²SCAN+rVV10, 0.33 (29%) in optB88-vdW and 0.29 (25%) in RPBE. In rev-vdW-DF2, all of them were too strong. RPBE's error is mostly that of NH₃ and two alkanes, which it binds too weakly or not at all. In rev-vdW-DF2, 7 differences between them of over 0.2 eV (0.61 on average) were 25% off, and 100% had the right sign. So rev-vdW-DF2 missed our pass mark (0.2 eV and 25%, with differences under 50% off and 85% right in sign). Trends between faces are barely tested. No measured case had a halogen, a precursor or a large ligand, or was on Mo or a compound.", "In all 26 whole reactions that were checked against tabulated enthalpies (of metal halides, carbonyls and RuO₄), all four methods put the way from the gaseous precursor to the film too far uphill, by a mean 1.6 to 1.9 eV a molecule (47% to 57% of the mean size). Their spread doesn't show this error, and how it's shared among the steps is unknown.", "A random 75 early fragments were searched again, about three times as hard and from another seed. In rev-vdW-DF2 that found a state over 0.1 eV lower (3% of a mean formation energy) in 6 of them, by at most 0.8 eV. The larger ones among them had had about 50 to 65 starts on PET-MAD, where later ones have 112."], "first_starts_that_became_something_else_on_PET-MAD": {"MoF3* + F*": 35, "MoF2* + 2 F*": 6, "MoF* + 3 F*": 4}, "adsorption_energy_eV": {"reaction": "MoF4(g) → MoF4*", "unpaired_electrons_in_the_gas": 2, "rev-vdW-DF2": -2.98, "r²SCAN+rVV10": -3.36, "optB88-vdW": -3.02, "RPBE": -1.91, "range": "1.45 eV, 51% of their mean size (0.38 eV without RPBE)", "signs": "agree"}, "formation_energy_eV": {"reaction": "Mo(solid) + 4 HF(g) → MoF4* + 2 H2(g)", "rev-vdW-DF2": -2.61, "r²SCAN+rVV10": -3.36, "optB88-vdW": -3.04, "RPBE": -1.94, "range": "1.42 eV, 52% of their mean size (0.75 eV without RPBE)", "signs": "agree"}, "desorption": {"about": "Whole, by detailed balance with an ideal gas, assuming that every collision sticks with no barrier, on 15 sites a nm². It may react sooner. The adsorbate's atoms vibrate harmonically on a rigid slab, with imaginary modes and those under 50 cm⁻¹ raised to that, which understates the entropy of what is loosely bound.", "°C": [200, 300, 400], "rev-vdW-DF2_zero_point_change_on_adsorbing_eV": 0.05, "free_energy_of_adsorption_at_10_Pa_eV": {"rev-vdW-DF2": [-1.51, -1.22, -0.93], "r²SCAN+rVV10": [-1.89, -1.6, -1.31], "optB88-vdW": [-1.55, -1.26, -0.97], "RPBE": [-0.44, -0.15, 0.14]}, "log10_rate_constant_per_s": {"rev-vdW-DF2": [-12.3, -7.0, -3.2], "r²SCAN+rVV10": [-16.3, -10.3, -6.1], "optB88-vdW": [-12.7, -7.3, -3.5], "RPBE": [-0.9, 2.4, 4.8], "range": [15.4, 12.7, 10.9], "range_without_RPBE": [4.0, 3.3, 2.9]}}, "in_rev-vdW-DF2": {"bonded": "Mo to 1 Mo and 2 Si; F to 1 Si (×2)", "bonds_to_the_slab_Å": {"Mo1–Mo(s)": [2.68], "Mo1–Si(s)": [2.82, 2.94], "F2–Si(s)": [1.76], "F4–Si(s)": [1.74]}, "own_bonds_Å": {"Mo1–F2": 2.14, "Mo1–F3": 1.89, "Mo1–F4": 2.17, "Mo1–F5": 1.88}, "bader_charge_e": -1.24, "bader_charges_e": {"Mo1": 1.65, "F2": -0.83, "F3": -0.62, "F4": -0.82, "F5": -0.62}, "work_function_eV": {"clean": 4.58, "with_it": 4.97}, "d_band_centre_of_the_bonded_atoms_when_clean_eV": -0.28, "moment_of_the_cell_μB": 1.9, "largest_move_of_a_slab_atom_Å": 0.25, "wavenumbers_cm-1": "37 75 80 107 120 140 170 182 191 324 336 431 462 600 644", "poses_and_their_eV_above_it_on_the_structures_mesh": [["Mo to 1 Mo and 2 Si; F to 1 Si (×2)", 0.0], ["Mo to 3 Si; F to 1 Si (×3)", 0.31]], "structure_Å": "Mo1 0.00 0.00 1.62; F2 1.61 1.40 1.73; F3 -1.31 1.11 2.41; F4 -1.48 -1.58 1.73; F5 1.16 -1.25 2.41; Mo(s) 0.01 -0.04 -1.06; Si(s) 2.04 1.39 0.03; Si(s) -1.43 -1.83 0.01"}, "doubts": ["Some of these results are doubtful; see the notes after them."], "notes_on_the_results": {"doubts": ["In DFT 1 of its 4 starts didn't stay whole, and the lowest of those became MoF2* + 2 F*, so this minimum may be a high and short-lived one, whose energy is no guide to how strongly the face binds it."]}, "run_times": ["a search for a fragment's poses with the learned potential PET-MAD (89 atoms): 461 s on 16 vCPUs (AMD EPYC).", "relaxations with a learned potential, and not DFT (89 atoms): 14 s on one shared H100.", "rev-vdW-DF2 relaxation of a slab, 5 runs (84 to 89 atoms): 23 to 439 s each on 16 vCPUs (AMD EPYC).", "rev-vdW-DF2 single point on a slab, with a search for lower electronic states, 3 runs (84 to 89 atoms): 16 to 264 s each on 16 vCPUs (AMD EPYC).", "r²SCAN+rVV10 single point on a slab, with a search for lower electronic states, 2 runs (84 to 89 atoms): 92 to 212 s each on 16 vCPUs (AMD EPYC).", "optB88-vdW single point on a slab, with a search for lower electronic states, 2 runs (84 to 89 atoms): 29 to 207 s each on 16 vCPUs (AMD EPYC).", "RPBE single point on a slab, with a search for lower electronic states, 2 runs (84 to 89 atoms): 41 to 118 s each on 16 vCPUs (AMD EPYC).", "rev-vdW-DF2 force constants of an adsorbate by finite differences in the DFT code (89 atoms): 455 s on 16 vCPUs (AMD EPYC)."]}